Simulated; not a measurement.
{"formula": "InAlO2", "space_group": "R-3m", "property": "Raman spectrum", "method": {"name": "harmonic modes at Γ, from force constants by perturbation theory in r²SCAN", "program": "The DFT code, with our own scripts for the modes and their symmetries", "known_error": "In our tests on 8 metals, half of 23 measured Raman lines were met within 2.1%, but three were 13 to 15% off."}, "notes": ["The lines' areas aren't calculated.", "The k-points can move a metal's low modes far: in our tests a denser mesh raised one by half in one metal, and made a large imaginary one real in another."], "caution": "Some of these results are doubtful; see the notes after them.", "values": {"lines_allowed_by_symmetry": 2, "strongest_line_cm-1": null, "strongest_line_percent_of_area": null, "strongest_line_efficiency_1e-9_per_cm_per_sr": null, "total_efficiency_1e-9_per_cm_per_sr": null, "lines": [{"frequency_cm-1": 417, "symmetry": "Eg", "kinetic_energy_and_motion": "O 100%"}, {"frequency_cm-1": 685, "symmetry": "A1g", "kinetic_energy_and_motion": "O 100%"}], "optical_modes_by_where_symmetry_allows_them": {"Raman": "A1g + Eg", "infrared": "2A2u + 2Eu"}}, "structure": {"cell": {"a": 2.897, "c": 19.326}, "sites": [["In", "3a", 0, 0, 0], ["Al", "3b", 0, 0, 0.5], ["O", "6c", 0, 0, 0.117]], "relaxed_in": "r²SCAN", "starting_structure": "a calculated one from the Alexandria database"}, "ground_state": {"method": "r²SCAN", "program": "dft", "energy_above_hull_meV_per_atom": 66, "magnetic_order": "none"}, "notes_on_the_results": {"notes": ["In r²SCAN the crystal has no gap, so any laser would be in resonance.", "A separate calculation of its harmonic spectrum, by frozen waves, found no imaginary mode at its own wavevectors.", "The remaining notes are on the crystal's structure and ground state.", "The ground state's bands, in r²SCAN, touch or overlap only slightly, and that functional can close a real gap."]}, "run_times": {"this_property": ["r²SCAN DFPT Γ-point phonons with their ground state (4 atoms, 5,488 k-points): 10 min on 16 vCPUs (Intel Xeon)."]}}